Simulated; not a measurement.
{"material": "Ge₀.₉₆₈₇₅Sn₀.₀₃₁₂₅/Si₀.₅Ge₀.₅ on Ge(001)", "family": "junctions of silicon, germanium and tin", "design": {"substrate": "Ge", "face": "001", "first": "Ge0.96875Sn0.03125", "second": "Si0.5Ge0.5"}, "junction": "Ge₀.₉₆₈₇₅Sn₀.₀₃₁₂₅/Si₀.₅Ge₀.₅ on Ge(001)", "substrate": "Ge", "face": "001", "method": "VASP. Each layer is strained to the substrate's lattice and relaxed in r²SCAN+rVV10. Its band edges are HSE06's, plus the shift that spin–orbit coupling gives the valence edge in r²SCAN. A superlattice of the two, relaxed in r²SCAN, lines them up. An alloy's conduction edge is the centre of its lowest unfolded valley. Its valence edge comes from the centre of its cell's three top levels, split again by the standard three-band formula, with its parents' calculated splitting under this strain and the cell's own strength of spin–orbit coupling.", "check_against_measurements": {"summary": "Against 19 measured junctions on (001), the barrier for holes missed by 0.10 eV on average, which passed narrowly. Most were measured by only one laboratory each, 17 have pure silicon as one side, and only three differ in tin, by up to 10%. The four barriers for electrons all join silicon to alloys with at most 35% germanium, so those in germanium-rich or tin alloys are unchecked, as are junctions of germanium with its tin alloys, the (110) face and the gaps.", "properties": {"barrier for holes": {"bar": "met", "least_change_taken_as_resolved": "0.2 eV"}, "barrier for electrons": {"bar": "missed, with only four measured junctions against the six needed, though those were 0.05 eV off on average", "least_change_taken_as_resolved": "0.2 eV"}}}, "limits": "The atoms are at rest and the interfaces abrupt. Each layer is taken as coherent and uniform, whether or not it could be grown so. This method's gaps are mostly too small, by up to about 0.3 eV in cubic III–V compounds, 0.5 in cubic II–VI ones and 0.9 in ZnO, so it can close a narrow gap that is really open. Against the centre of the top levels in cells of 256 atoms, in r²SCAN without spin–orbit coupling, an alloy's valence edge was mostly within 0.04 eV, but up to 0.12 too low in alloys of very unlike anions, whose highest, partly localised level lay up to 0.18 above it. The small cell also mixes the valleys, so the conduction edge can lie 0.3 eV above the cell's lowest level, and is then uncertain by about 0.1.", "definition": "A barrier is the step in energy that a carrier meets in passing from the first layer into the second, as the mean of the superlattice's two interfaces. For electrons it is the second layer's conduction edge less the first's, and for holes the first layer's valence edge less the second's.", "barriers_eV": {"HSE06": {"electrons": -0.304, "holes": 0.275}, "HSE06 with spin–orbit coupling": {"electrons": -0.304, "holes": 0.358}}, "alignment_as_calculated": "of type II, with electrons in the second layer and holes in the first, whose edges lie 0.31 eV apart", "first_layer": {"material": "Ge0.96875Sn0.03125", "cell": "one special quasirandom structure of 32 atoms", "unstrained_a_by_Vegards_law_A": 5.678, "mean_strain_in_plane_percent": -0.49, "strain_along_growth_axis_percent": 0.44, "mean_tensile_stress_in_plane_GPa": -0.8, "mean_bond_lengths_A": {"Ge–Ge": 2.447, "Ge–Sn": 2.568}, "band_gap_eV": {"HSE06": 0.716, "HSE06 with spin–orbit coupling": 0.614}, "HSE06_valleys_above_conduction_edge_eV": {"L": [0.0, 0.0, 0.0, 0.0], "Γ": [0.02], "Δ": [0.24, 0.24, 0.32], "X": [0.41, 0.41, 0.48]}, "splitting_of_top_two_valence_bands_from_its_parents_under_this_strain_eV": 0.046, "small_cells_own_highest_level_above_the_valence_edge_eV": 0.006, "structure_before_relaxing": {"cell_A": [[7.99, 0.0, 0.0], [0.0, 7.99, 0.0], [0.0, 0.0, 11.409]], "symbols": ["Ge", "Ge", "Ge", "Ge", "Ge", "Ge", "Ge", "Ge", "Ge", "Ge", "Ge", "Ge", "Ge", "Ge", "Ge", "Ge", "Ge", "Ge", "Ge", "Ge", "Ge", "Ge", "Ge", "Ge", "Ge", "Ge", "Ge", "Ge", "Ge", "Sn", "Ge", "Ge"], "positions_A": [[0.0, 0.0, 0.713], [1.998, 0.0, 2.139], [1.998, 1.998, 3.565], [0.0, 1.998, 4.991], [0.0, 0.0, 6.418], [1.998, 0.0, 7.844], [1.998, 1.998, 9.27], [0.0, 1.998, 10.696], [0.0, 3.995, 0.713], [1.998, 3.995, 2.139], [1.998, 5.993, 3.565], [0.0, 5.993, 4.991], [0.0, 3.995, 6.418], [1.998, 3.995, 7.844], [1.998, 5.993, 9.27], [0.0, 5.993, 10.696], [3.995, 0.0, 0.713], [5.993, 0.0, 2.139], [5.993, 1.998, 3.565], [3.995, 1.998, 4.991], [3.995, 0.0, 6.418], [5.993, 0.0, 7.844], [5.993, 1.998, 9.27], [3.995, 1.998, 10.696], [3.995, 3.995, 0.713], [5.993, 3.995, 2.139], [5.993, 5.993, 3.565], [3.995, 5.993, 4.991], [3.995, 3.995, 6.418], [5.993, 3.995, 7.844], [5.993, 5.993, 9.27], [3.995, 5.993, 10.696]]}, "structure_after_relaxing": {"cell_A": [[7.99, 0.0, 0.0], [0.0, 7.99, 0.0], [0.0, 0.0, 11.406]], "symbols": ["Ge", "Ge", "Ge", "Ge", "Ge", "Ge", "Ge", "Ge", "Ge", "Ge", "Ge", "Ge", "Ge", "Ge", "Ge", "Ge", "Ge", "Ge", "Ge", "Ge", "Ge", "Ge", "Ge", "Ge", "Ge", "Ge", "Ge", "Ge", "Ge", "Sn", "Ge", "Ge"], "positions_A": [[0.017, 0.0, 0.736], [1.998, -0.0, 2.139], [1.998, 1.981, 3.542], [0.016, 1.981, 4.967], [0.001, 0.0, 6.42], [1.998, 0.0, 7.842], [1.998, 1.997, 9.264], [0.016, 1.981, 10.717], [0.0, 3.995, 0.714], [1.998, 3.995, 2.138], [1.998, 6.009, 3.542], [0.016, 6.009, 4.967], [0.085, 3.995, 6.338], [1.998, 3.995, 7.833], [1.998, 5.993, 9.264], [0.016, 6.009, 10.717], [3.978, -0.0, 0.735], [5.993, 0.0, 2.139], [5.993, 1.997, 3.564], [3.979, 1.981, 4.967], [3.995, 0.0, 6.42], [5.993, -0.0, 7.851], [5.993, 1.913, 9.345], [3.979, 1.981, 10.717], [3.995, 3.995, 0.714], [5.993, 3.995, 2.139], [5.993, 5.993, 3.564], [3.979, 6.009, 4.967], [3.911, 3.995, 6.338], [5.993, 3.995, 7.842], [5.993, 6.077, 9.345], [3.979, 6.009, 10.717]]}}, "second_layer": {"material": "Si0.5Ge0.5", "cell": "one special quasirandom structure of 32 atoms", "unstrained_a_by_Vegards_law_A": 5.541, "mean_strain_in_plane_percent": 1.97, "strain_along_growth_axis_percent": -1.7, "mean_tensile_stress_in_plane_GPa": 3.3, "mean_bond_lengths_A": {"Ge–Ge": 2.46, "Si–Ge": 2.417, "Si–Si": 2.378}, "band_gap_eV": {"HSE06": 0.687, "HSE06 with spin–orbit coupling": 0.668}, "HSE06_valleys_above_conduction_edge_eV": {"Δ": [0.37, 0.37, 0.0], "X": [0.49, 0.49, 0.16], "L": [0.5, 0.5, 0.49, 0.49], "Γ": [1.38]}, "splitting_of_top_two_valence_bands_from_its_parents_under_this_strain_eV": 0.217, "small_cells_own_highest_level_above_the_valence_edge_eV": -0.006, "structure_before_relaxing": {"cell_A": [[7.99, 0.0, 0.0], [0.0, 7.99, 0.0], [0.0, 0.0, 10.881]], "symbols": ["Ge", "Si", "Ge", "Ge", "Ge", "Ge", "Si", "Ge", "Si", "Si", "Si", "Ge", "Si", "Ge", "Ge", "Ge", "Ge", "Si", "Si", "Si", "Ge", "Ge", "Ge", "Si", "Si", "Si", "Ge", "Si", "Si", "Ge", "Si", "Si"], "positions_A": [[0.0, 0.0, 0.68], [1.998, 0.0, 2.04], [1.998, 1.998, 3.4], [0.0, 1.998, 4.76], [0.0, 0.0, 6.121], [1.998, 0.0, 7.481], [1.998, 1.998, 8.841], [0.0, 1.998, 10.201], [0.0, 3.995, 0.68], [1.998, 3.995, 2.04], [1.998, 5.993, 3.4], [0.0, 5.993, 4.76], [0.0, 3.995, 6.121], [1.998, 3.995, 7.481], [1.998, 5.993, 8.841], [0.0, 5.993, 10.201], [3.995, 0.0, 0.68], [5.993, 0.0, 2.04], [5.993, 1.998, 3.4], [3.995, 1.998, 4.76], [3.995, 0.0, 6.121], [5.993, 0.0, 7.481], [5.993, 1.998, 8.841], [3.995, 1.998, 10.201], [3.995, 3.995, 0.68], [5.993, 3.995, 2.04], [5.993, 5.993, 3.4], [3.995, 5.993, 4.76], [3.995, 3.995, 6.121], [5.993, 3.995, 7.481], [5.993, 5.993, 8.841], [3.995, 5.993, 10.201]]}, "structure_after_relaxing": {"cell_A": [[7.99, 0.0, 0.0], [0.0, 7.99, 0.0], [0.0, 0.0, 10.894]], "symbols": ["Ge", "Si", "Ge", "Ge", "Ge", "Ge", "Si", "Ge", "Si", "Si", "Si", "Ge", "Si", "Ge", "Ge", "Ge", "Ge", "Si", "Si", "Si", "Ge", "Ge", "Ge", "Si", "Si", "Si", "Ge", "Si", "Si", "Ge", "Si", "Si"], "positions_A": [[0.0, 0.0, 0.74], [2.014, -0.028, 2.07], [2.028, 2.013, 3.378], [-0.031, 2.029, 4.745], [0.0, -0.0, 6.132], [2.016, 0.031, 7.519], [2.029, 2.015, 8.878], [0.031, 2.028, 10.237], [-0.0, 3.995, 0.733], [2.012, 4.024, 2.015], [2.029, 5.978, 3.378], [0.031, 5.961, 4.745], [0.0, 3.995, 6.128], [2.013, 3.964, 7.46], [2.028, 5.976, 8.878], [-0.031, 5.962, 10.237], [3.995, -0.0, 0.68], [5.976, 0.028, 2.07], [5.962, 2.013, 3.378], [4.023, 2.028, 4.743], [3.995, -0.0, 6.072], [5.975, -0.031, 7.519], [5.962, 2.015, 8.878], [3.966, 2.028, 10.234], [3.995, 3.995, 0.679], [5.978, 3.966, 2.015], [5.962, 5.977, 3.378], [3.967, 5.962, 4.743], [3.995, 3.995, 6.073], [5.977, 4.026, 7.46], [5.962, 5.976, 8.878], [4.024, 5.962, 10.234]]}}, "superlattice_before_relaxing": {"cell_A": [[7.99, 0.0, 0.0], [0.0, 7.99, 0.0], [0.0, 0.0, 33.451]], "symbols": ["Ge", "Ge", "Ge", "Ge", "Ge", "Ge", "Ge", "Ge", "Ge", "Ge", "Ge", "Ge", "Ge", "Ge", "Ge", "Ge", "Ge", "Ge", "Ge", "Ge", "Ge", "Ge", "Ge", "Ge", "Ge", "Ge", "Ge", "Ge", "Ge", "Sn", "Ge", "Ge", "Ge", "Ge", "Ge", "Ge", "Ge", "Ge", "Ge", "Ge", "Ge", "Ge", "Ge", "Ge", "Ge", "Ge", "Ge", "Ge", "Ge", "Si", "Ge", "Ge", "Ge", "Ge", "Si", "Ge", "Si", "Si", "Si", "Ge", "Si", "Ge", "Ge", "Ge", "Ge", "Si", "Si", "Si", "Ge", "Ge", "Ge", "Si", "Si", "Si", "Ge", "Si", "Si", "Ge", "Si", "Si", "Ge", "Si", "Ge", "Ge", "Si", "Si", "Si", "Ge", "Ge", "Si", "Si", "Si", "Si", "Si", "Ge", "Si"], "positions_A": [[0.017, 0.0, 0.736], [1.998, 0.0, 2.139], [1.998, 1.981, 3.542], [0.016, 1.981, 4.967], [0.001, 0.0, 6.42], [1.998, 0.0, 7.842], [1.998, 1.997, 9.264], [0.016, 1.981, 10.717], [0.0, 3.995, 0.714], [1.998, 3.995, 2.138], [1.998, 6.009, 3.542], [0.016, 6.009, 4.967], [0.085, 3.995, 6.338], [1.998, 3.995, 7.833], [1.998, 5.993, 9.264], [0.016, 6.009, 10.717], [3.978, 0.0, 0.735], [5.993, 0.0, 2.139], [5.993, 1.997, 3.564], [3.979, 1.981, 4.967], [3.995, 0.0, 6.42], [5.993, 7.99, 7.851], [5.993, 1.913, 9.345], [3.979, 1.981, 10.717], [3.995, 3.995, 0.714], [5.993, 3.995, 2.139], [5.993, 5.993, 3.564], [3.979, 6.009, 4.967], [3.911, 3.995, 6.338], [5.993, 3.995, 7.842], [5.993, 6.077, 9.345], [3.979, 6.009, 10.717], [0.017, 0.0, 12.142], [1.998, 0.0, 13.545], [1.998, 1.981, 14.948], [0.016, 1.981, 16.374], [0.0, 3.995, 12.12], [1.998, 3.995, 13.545], [1.998, 6.009, 14.948], [0.016, 6.009, 16.374], [3.978, 0.0, 12.142], [5.993, 0.0, 13.545], [5.993, 1.997, 14.97], [3.979, 1.981, 16.374], [3.995, 3.995, 12.12], [5.993, 3.995, 13.545], [5.993, 5.993, 14.97], [3.979, 6.009, 16.374], [0.0, 0.0, 17.849], [2.014, 7.962, 19.18], [2.028, 2.013, 20.487], [7.959, 2.029, 21.855], [0.0, 7.99, 23.242], [2.016, 0.031, 24.629], [2.029, 2.015, 25.987], [0.031, 2.028, 27.347], [0.0, 3.995, 17.842], [2.012, 4.024, 19.125], [2.029, 5.978, 20.488], [0.031, 5.961, 21.855], [0.0, 3.995, 23.238], [2.013, 3.964, 24.569], [2.028, 5.976, 25.988], [7.959, 5.962, 27.347], [3.995, 7.99, 17.79], [5.976, 0.028, 19.18], [5.962, 2.013, 20.488], [4.023, 2.028, 21.852], [3.995, 0.0, 23.181], [5.975, 7.96, 24.629], [5.962, 2.015, 25.988], [3.966, 2.028, 27.344], [3.995, 3.995, 17.788], [5.978, 3.966, 19.125], [5.962, 5.977, 20.487], [3.967, 5.962, 21.852], [3.995, 3.995, 23.183], [5.977, 4.026, 24.569], [5.962, 5.976, 25.987], [4.024, 5.962, 27.344], [0.0, 0.0, 28.744], [2.014, 7.962, 30.074], [2.028, 2.013, 31.381], [7.959, 2.029, 32.749], [0.0, 3.995, 28.737], [2.012, 4.024, 30.019], [2.029, 5.978, 31.382], [0.031, 5.961, 32.749], [3.995, 7.99, 28.684], [5.976, 0.028, 30.074], [5.962, 2.013, 31.382], [4.023, 2.028, 32.746], [3.995, 3.995, 28.683], [5.978, 3.966, 30.019], [5.962, 5.977, 31.381], [3.967, 5.962, 32.746]]}, "superlattice_after_relaxing": {"cell_A": [[7.99, 0.0, 0.0], [0.0, 7.99, 0.0], [0.0, 0.0, 33.451]], "symbols": ["Ge", "Ge", "Ge", "Ge", "Ge", "Ge", "Ge", "Ge", "Ge", "Ge", "Ge", "Ge", "Ge", "Ge", "Ge", "Ge", "Ge", "Ge", "Ge", "Ge", "Ge", "Ge", "Ge", "Ge", "Ge", "Ge", "Ge", "Ge", "Ge", "Sn", "Ge", "Ge", "Ge", "Ge", "Ge", "Ge", "Ge", "Ge", "Ge", "Ge", "Ge", "Ge", "Ge", "Ge", "Ge", "Ge", "Ge", "Ge", "Ge", "Si", "Ge", "Ge", "Ge", "Ge", "Si", "Ge", "Si", "Si", "Si", "Ge", "Si", "Ge", "Ge", "Ge", "Ge", "Si", "Si", "Si", "Ge", "Ge", "Ge", "Si", "Si", "Si", "Ge", "Si", "Si", "Ge", "Si", "Si", "Ge", "Si", "Ge", "Ge", "Si", "Si", "Si", "Ge", "Ge", "Si", "Si", "Si", "Si", "Si", "Ge", "Si"], "positions_A": [[-0.011, -0.0, 0.703], [2.008, 0.006, 2.076], [2.004, 1.969, 3.521], [0.018, 1.976, 4.95], [0.001, 0.0, 6.413], [1.996, 0.001, 7.841], [1.997, 1.995, 9.267], [0.021, 1.976, 10.728], [-0.001, 3.995, 0.733], [2.008, 3.989, 2.131], [2.004, 6.021, 3.51], [0.023, 6.014, 4.95], [0.087, 3.995, 6.325], [1.996, 3.995, 7.831], [1.997, 5.995, 9.267], [0.02, 6.015, 10.728], [4.007, -0.0, 0.66], [5.983, -0.006, 2.125], [5.987, 1.994, 3.55], [3.978, 1.976, 4.962], [3.994, 0.0, 6.42], [5.994, 7.99, 7.852], [5.993, 1.909, 9.355], [3.974, 1.976, 10.728], [3.997, 3.995, 0.689], [5.983, 4.002, 2.138], [5.987, 5.996, 3.562], [3.973, 6.014, 4.962], [3.908, 3.995, 6.332], [5.994, 3.996, 7.843], [5.993, 6.081, 9.355], [3.975, 6.015, 10.729], [0.027, 0.0, 12.172], [1.995, -0.002, 13.614], [1.994, 2.017, 14.99], [0.002, 2.028, 16.413], [0.001, 3.995, 12.121], [1.995, 3.998, 13.548], [1.994, 5.974, 15.0], [-0.01, 5.962, 16.413], [3.968, 0.0, 12.175], [5.995, 0.003, 13.565], [5.996, 2.007, 14.983], [3.993, 2.029, 16.4], [3.993, 3.995, 12.125], [5.995, 3.993, 13.543], [5.996, 5.984, 14.972], [4.005, 5.962, 16.4], [-0.002, -0.0, 17.814], [2.006, 7.967, 19.162], [2.023, 2.014, 20.476], [7.957, 2.029, 21.849], [0.0, 7.99, 23.239], [2.017, 0.032, 24.627], [2.03, 2.016, 25.988], [0.033, 2.031, 27.352], [-0.004, 3.995, 17.804], [2.005, 4.019, 19.103], [2.023, 5.977, 20.467], [0.033, 5.961, 21.849], [0.0, 3.995, 23.232], [2.014, 3.963, 24.564], [2.028, 5.974, 25.987], [7.959, 5.96, 27.352], [3.996, 7.99, 17.795], [5.984, 0.023, 19.165], [5.967, 2.013, 20.469], [4.025, 2.028, 21.834], [3.995, -0.0, 23.172], [5.973, 7.959, 24.627], [5.962, 2.016, 25.988], [3.965, 2.03, 27.347], [3.999, 3.995, 17.788], [5.985, 3.971, 19.11], [5.967, 5.977, 20.478], [3.964, 5.962, 21.834], [3.995, 3.995, 23.17], [5.976, 4.028, 24.564], [5.961, 5.974, 25.989], [4.023, 5.96, 27.347], [0.001, -0.0, 28.748], [2.017, 7.96, 30.077], [2.031, 2.007, 31.391], [7.96, 2.007, 32.753], [0.001, 3.995, 28.749], [2.014, 4.026, 30.037], [2.032, 5.984, 31.401], [0.022, 5.983, 32.753], [3.994, 7.99, 28.684], [5.974, 0.03, 30.074], [5.958, 2.009, 31.392], [4.023, 2.006, 32.763], [3.994, 3.995, 28.691], [5.976, 3.964, 30.03], [5.959, 5.981, 31.383], [3.977, 5.984, 32.763]]}, "run_times": ["r²SCAN+rVV10 relaxation of a strained layer in VASP, 2 runs (32 atoms): 1,088 to 2,131 s each on 16 vCPUs (AMD EPYC, Intel Xeon).", "r²SCAN and HSE06 levels of a strained layer in VASP, 2 runs (32 atoms): 1,509 to 4,254 s each on 16 vCPUs (AMD EPYC).", "r²SCAN levels of a strained layer, without and with spin–orbit coupling, in VASP, 2 runs (32 atoms): 474 to 918 s each on 16 vCPUs (AMD EPYC, Intel Xeon).", "r²SCAN relaxation of the superlattice in VASP (96 atoms): 1,055 s on 60 vCPUs (AMD EPYC)."]}